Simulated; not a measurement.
{"formula": "CsNa2BiBr6", "space_group": "R3", "property": "spin–orbit splittings at the band edges", "method": {"name": "r²SCAN with spin–orbit coupling", "program": "dft", "known_error": "In our tests on 11 semiconductors with no atom heavier than tellurium, r²SCAN's split-off energies were typically 5% under the measured ones (in Carrier and Wei, arXiv:cond-mat/0403409), while its gaps are usually too narrow, and its spin splittings have had only one test against measurement (Sakano et al., arXiv:1205.3005)."}, "notes": ["The bands, and so the gap, were made self-consistent with spin–orbit coupling, with no atom moved.", "Coordinates of k are in the reciprocal axes of the conventional cell.", "The remaining notes are on the crystal's structure and ground state.", "Without spin–orbit coupling, the gap in r²SCAN+rVV10 of a compound of Pb, Bi or Po can be far wider than the real one, as it is in PbTe and Bi₂Te₃.", "With spin–orbit coupling a gap in r²SCAN+rVV10 is usually too narrow, so it needn't be nearer the real one than the gap without."], "structure": {"cell": {"a": 7.577, "c": 20.575}, "sites": [["Cs", "3a", 0, 0, 0], ["Na", "3a", 0, 0, 0.2132], ["Na", "3a", 0, 0, 0.7376], ["Bi", "3a", 0, 0, 0.5455], ["Br", "9b", 0.0007, 0.334, 0.4735], ["Br", "9b", 0.1232, 0.7809, 0.3021]], "relaxed_in": "r²SCAN+rVV10", "starting_structure": "a calculated one from the Alexandria database"}, "values": {"r²SCAN_gap_without_the_coupling_eV": 3.91, "r²SCAN_gap_with_the_coupling_eV": 2.75, "valence_top_at": "near k = (0.35, −0.23, 0.15)", "conduction_bottom_at": "near k = (0.17, −0.08, 0.5)", "valence_spin_splitting_meV": 120, "conduction_split_off_energy_eV": 1.66, "conduction_spin_splitting_meV": 89}, "ground_state": {"method": "r²SCAN+rVV10", "program": "dft", "energy_above_hull_meV_per_atom": 43, "magnetic_order": "none"}, "notes_on_the_results": {"notes": ["Without the coupling, the conduction edge at the zone-boundary point k = (0, 0, 1.5) has three levels within 265 meV. With it, the second pair of levels there lies 1.57 eV higher than the first, and the third 1.79 eV higher. That fits one threefold level which the crystal field has split, with a split-off energy of 1.66 eV, though the levels' orbitals weren't examined.", "Without the coupling, the valence edge isn't a threefold level that lies clear of the other bands, so it gets no split-off energy.", "Spins at the valence edge: the band's two branches lie 120 meV apart. The edge is a valley away from the k-points at which time reversal makes them meet, so it has no linear coefficient. Of such points the band comes nearest to the edge at the zone-boundary point k = (0.5, 0, 0.5), 114 meV lower, near which its branches part by 2αk, with α of 0.40 eV Å roughly along [3 1 2], 0.31 roughly along [1 3 0], and 0.08 at right angles to both.", "Spins at the conduction edge: the band's two branches lie 89 meV apart. The edge is a valley away from the k-points at which time reversal makes them meet, so it has no linear coefficient. Of such points the band comes nearest to the edge at Γ, 26 meV higher, near which its branches part by 2αk, with α of 0.34 eV Å across [0 0 1] and 0.05 along it."]}, "run_times": {"this_property": ["r²SCAN single point, 2 runs (10 atoms): 5 s (3×3×3 k-mesh) and 16 s (5×5×5 k-mesh) on 4 vCPUs (AMD EPYC).", "r²SCAN single point with band energies, 3 runs (10 atoms, 3×3×3 k-mesh): from 16 s (bands at 45 k-points) to 37 s (bands at 52 k-points) on 4 vCPUs (AMD EPYC), summing to 82 s.", "r²SCAN+SOC single point with band energies (10 atoms, 3×3×3 k-mesh, with a search for the band edges over many further k-points): 14 s on 16 vCPUs (AMD EPYC).", "Together these used 11 vCPU-minutes."]}}